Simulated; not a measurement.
{"formula": "Sr2SnO4", "space_group": "Pbam", "property": "electric field gradients and quadrupole couplings", "method": {"name": "r²SCAN", "program": "dft", "known_error": "In our tests on 74 crystals, 83 quadrupole couplings of various elements lay typically 10% from the measured ones, and within 25% four times in five, though small ones can be far off."}, "notes": ["The gradients are for atoms at rest. Vzz is the tensor's principal value of largest size. A coupling is the size of eQVzz/h, for the isotope's tabulated quadrupole moment Q (Stone, IAEA, INDC(NDS)-0833, 2021). A site's number counts its element's sites in the structure's order.", "Spin–orbit coupling is left out, which can move the gradients at and beside Sn. In our tests it moved some heavy elements' by next to nothing, and Bi's in Bi₂Se₃ by over half.", "The remaining notes are on the crystal's structure and ground state.", "The gap in r²SCAN is typically 20 to 30% too narrow, by our tests."], "values": {"sites": {"Sr": {"Vzz_1e21_V_per_m2": -9.08, "asymmetry": 0.03, "isotope": "87Sr", "quadrupole_coupling_size_MHz": 67.0, "highest_NQR_line_MHz": 11.2}, "Sn": {"Vzz_1e21_V_per_m2": -15.9, "asymmetry": 0.68}, "O1": {"Vzz_1e21_V_per_m2": 6.45, "asymmetry": 0.77, "Vzz_axis": "along c", "isotope": "17O", "quadrupole_coupling_size_MHz": 3.99, "highest_NQR_line_MHz": 1.1}, "O2": {"Vzz_1e21_V_per_m2": 7.19, "asymmetry": 0.26, "Vzz_axis": "towards a neighbouring Sn", "isotope": "17O", "quadrupole_coupling_size_MHz": 4.45, "highest_NQR_line_MHz": 1.32}}}, "structure": {"cell": {"a": 6.088, "b": 10.101, "c": 3.371}, "sites": [["Sr", "4g", 0.0705, 0.3199, 0], ["Sn", "2b", 0, 0, 0.5], ["O", "4g", 0.2133, 0.0499, 0], ["O", "4h", 0.1289, 0.8154, 0.5]], "relaxed_in": "r²SCAN", "starting_structure": "a calculated one from the Alexandria database"}, "ground_state": {"method": "r²SCAN", "program": "dft", "energy_above_hull_meV_per_atom": 36, "magnetic_order": "none"}, "notes_on_the_results": {"notes": ["By Löwdin's projections, O1's p orbital along the axis of Vzz holds 1.58 electrons, and the two across it 1.73 each on average; O2's p orbital along the axis of Vzz holds 1.56 electrons, and the two across it 1.73 each on average. These counts move charge from anions to cations, so they compare only between sites with like neighbours, and to about 0.03 electron. In our tests an imbalance of under 0.2 electron followed the gradient poorly.", "The remaining notes are on the crystal's structure and ground state.", "The crystal lies 36 meV per atom above another structure of this formula, one from the Materials Project in space group P4_2/ncm."]}, "run_times": {"this_property": ["r²SCAN single point with electric field gradients (14 atoms, 180 k-points): 13 s on 4 vCPUs (AMD EPYC).", "r²SCAN single point (14 atoms, 180 k-points): 19 s on 4 vCPUs (AMD EPYC).", "Together these used 2.1 vCPU-minutes."]}}